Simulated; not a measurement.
{"formula": "Ba3P", "space_group": "Cmcm", "property": "magnetic moments under pressure", "method": {"name": "r²SCAN+rVV10, from cells of slightly less and more volume with the shape and atoms relaxed, at 0 K", "program": "dft", "known_error": "In our tests of r²SCAN on three strongly magnetic metals, the net moment's fall with pressure was within 12% of the measured one in two of them, but three times too small in YFe₂, and in 29 crystals whose d ln m/d ln V was 1 or more, another meta-GGA found no magnetic order in half, and typically differed by a factor of two in the rest."}, "notes": ["Its molecules, chains or layers are only weakly bound to one another, so the modulus, and any slope per GPa, is rough."], "caution": "Some of these results are doubtful; see the notes after them.", "values": {"log_moment_slope_with_log_volume": -0.13, "hydrostatic_bulk_modulus_GPa": 15.6}, "structure": {"cell": {"a": 4.589, "b": 14.841, "c": 9.968}, "sites": [["Ba", "4c", 0, 0.0796, 0.25], ["Ba", "8f", 0, 0.3446, 0.0614], ["P", "4c", 0, 0.7387, 0.25]], "relaxed_in": "r²SCAN+rVV10", "starting_structure": "a calculated one from the Alexandria database"}, "ground_state": {"method": "r²SCAN+rVV10", "program": "dft", "energy_above_hull_meV_per_atom": 48, "magnetic_order": "antiferromagnetic"}, "notes_on_the_results": {"notes": ["With 2% less and more volume (steps of 0.02 in ln V), and the shape and atoms relaxed, in the same magnetic order, the pressure changes by +0.33 and −0.30 GPa, which is a bulk modulus of 15.6 GPa. Each 1% of volume changes a by 0.17%, b by 0.52% and c by 0.31%.", "The integral of the spin density's size, which is 0.38 μB per atom, changes by +0.23% when squeezed and by −0.30% when stretched, so d ln m/d ln V is −0.13.", "Its elastic constants didn't settle whether the structure is mechanically stable, and these results are for it with its symmetry kept.", "The remaining notes are on the crystal's structure and ground state.", "The crystal's relaxation moved far from the starting structure.", "Another structure of this formula, one from Alexandria in space group R-3m, lies 6 meV per atom below the crystal.", "Only some starts reach its moments, and DFT often gives such a metal moments that the real one lacks, so this one's may not be real.", "In its magnetic order, a distortion shifts atoms by up to 0.07 Å, which is averaged out in the structure that is given."]}, "run_times": {"this_property": ["r²SCAN+rVV10 relaxation in a fixed cell, 6 runs (8 atoms, 288 k-points, spin-polarised): from 47 s (1 step) to 1.9 min (3 steps) on 16 vCPUs, summing to 9.9 min."]}}